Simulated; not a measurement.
{"formula": "CdS", "space_group": "P6_3mc", "property": "band gap", "method": {"name": "HSE06, without phonons or spin–orbit coupling, but for the values that name the coupling", "program": "dft", "known_error": "In our tests on 150 semiconductors to which it gave 1 to 4 eV, HSE06 missed the measured gap by 0.3 eV on average, and was up to about 1 eV too narrow in ionic ones."}, "structure": {"cell": {"a": 4.146, "c": 6.731}, "sites": [["Cd", "2b", "1/3", "2/3", 0], ["S", "2b", "1/3", "2/3", 0.3773]], "relaxed_in": "r²SCAN+rVV10", "starting_structure": "a measured one from the Crystallography Open Database"}, "values": {"band_gap_eV": 2.23, "gap_type": "direct", "valence_top_at": "Γ", "conduction_bottom_at": "Γ", "least_direct_gap_eV": 2.23, "band_gap_with_spin_orbit_eV": 2.22}, "measured": ["The measured band gap is 2.58 eV, at 1.3 K, taken here to be of the form with space group P6_3mc (quoted by Meyer, thesis, 2003).", "A measured gap includes the effects of vibrations and of spin–orbit coupling, which usually narrow it, and an optical one is lower again by the exciton's binding. Where the gap is indirect, a value that isn't said to be direct or indirect may be the lowest direct gap.", "Measured: band gap 2.4 eV (greenockite).", "Measured: band gap 2.4 eV (bulk).", "Measured: band gap 2.4 eV (295 K).", "Measured: band gap 2.41 eV (wurtzite, 300 K)."], "ground_state": {"method": "r²SCAN+rVV10", "program": "dft", "energy_above_hull_meV_per_atom": 0, "band_gap_eV": 1.61, "magnetic_order": "none"}, "notes_on_the_results": {"notes": ["The gap with spin–orbit coupling is HSE06's, less the 0.01 eV that the coupling takes from the gap in r²SCAN on this structure."]}, "run_times": {"this_property": ["HSE06 single point (4 atoms, 144 k-points): 19 s on 16 vCPUs (Intel Xeon).", "r²SCAN single point, 2 runs (4 atoms): 2 s (144 k-points) and 5 s (486 k-points) on 4 vCPUs (Intel Xeon).", "r²SCAN single point with band energies, 2 runs (4 atoms, 144 k-points): 3 s (bands at 3 k-points) and 7 s (bands at 64 k-points) on 4 vCPUs (Intel Xeon).", "r²SCAN+SOC single point with band energies (4 atoms, 144 k-points, with a search for the band edges): 12 s on 16 vCPUs (Intel Xeon).", "Together these used 9.4 vCPU-minutes.", "Of these, the runs added for a study of the band edges with spin–orbit coupling used 4.3 vCPU-minutes."]}}